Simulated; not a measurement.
{"formula": "AgCu2TaS4", "space_group": "P-42m", "property": "orbital make-up of the electronic states", "method": {"name": "r²SCAN, with Löwdin's projections of the states", "program": "our DFT code", "known_error": "In our tests on 61 crystals, our DFT code and VASP agreed within 0.05 eV on a centre and 1 point on a share nine times in ten, but another choice of orbitals often changes a share by 10 to 60% of itself, and typically moves a centre by 0.1 eV, or by 0.3 for an early metal's d and 0.7 for a metal's p."}, "notes": ["Our DFT code projects the states on free atoms' orbitals, made orthogonal by Löwdin's method, and our own script averages over energy, so counts and shares are approximate.", "A shell's centre is the mean energy of the middle 80% of its filled states, over all its element's atoms, and its marks are the means around their 10% and 90% points. Its count includes its share of the bonds, so a formally empty shell has one too.", "Energies are from the valence-band top, and states are counted down to −12 eV, or −17 for Ta 5d and S 3p. A shell may have gaps between its marks, so its centre is a mean and needn't be a level. Weight in a distant band can pull a mark far out, and the centre too.", "The shares of the highest filled and the lowest empty state are means over any states that are degenerate with them. Those within 0.3 eV can differ, since a flatter band nearby can outweigh that state.", "The rest of the states lies in shells that aren't named, such as most elements' outer s, or in no orbital, as between the atoms. Most metals' empty p shells aren't projected on, so their neighbours' counts and shares take in part of that weight.", "These states are calculated without spin–orbit coupling, which would split Ta 5d.", "The remaining notes are on the crystal's structure and ground state.", "r²SCAN puts Cu's and Ag's filled d levels too high, so such a compound's gap is typically 0.6 to 1.1 eV too narrow, and can close."], "values": {"filled_shells": {"Ag 4d": {"electrons_per_atom": 9.8, "centre_eV": -3.75, "lower_mark_eV": -5.1, "upper_mark_eV": -2.2}, "Cu 3d": {"electrons_per_atom": 9.7, "centre_eV": -2.1, "lower_mark_eV": -4.0, "upper_mark_eV": -0.8}, "Ta 5d": {"electrons_per_atom": 3.9, "centre_eV": null, "lower_mark_eV": null, "upper_mark_eV": -1.4}, "S 3p": {"electrons_per_atom": 4.6, "centre_eV": -3.48, "lower_mark_eV": -5.3, "upper_mark_eV": -0.8}}, "shares_within_0.3_eV_of_the_valence_band_top_percent": {"S 3p": 56, "Cu 3d": 33, "Ag 4d": 8, "the rest": 3}, "shares_within_0.3_eV_of_the_conduction_band_bottom_percent": {"Ta 5d": 46, "S 3p": 22, "Cu 3d": 5, "Ag 4d": 1, "the rest": 25}, "shares_of_the_highest_filled_state_percent": {"S 3p": 58, "Cu 3d": 31, "Ag 4d": 9, "the rest": 2}, "shares_of_the_lowest_empty_state_percent": {"Ta 5d": 54, "S 3p": 23, "Cu 3d": 6, "Ag 4d": 2, "the rest": 16}}, "structure": {"cell": {"a": 5.536, "c": 5.982}, "sites": [["Ag", "1a", 0, 0, 0], ["Cu", "2f", 0.5, 0, 0.5], ["Ta", "1c", 0, 0, 0.5], ["S", "4n", 0.2467, 0.2467, 0.287]], "relaxed_in": "r²SCAN", "starting_structure": "a calculated one, made by putting other elements into a structure from the Materials Project or the Crystallography Open Database and relaxing it with the learned potential PET-OMat"}, "ground_state": {"method": "r²SCAN", "program": "our DFT code", "energy_above_hull_meV_per_atom": 0, "magnetic_order": "none"}, "notes_on_the_results": {"notes": ["Part of Ta 5d lies far down, among the s bands, which pull its lower mark down to −9.5 eV, and can pull its centre too, which comes out at −3.72 eV, so neither is given as a value."]}, "run_times": {"this_property": ["Our DFT code, r²SCAN single point with density of states (8 atoms, 5×5×5 k-mesh, 10×10×10 k-mesh for the density of states): 15 s on 16 vCPUs (AMD EPYC)."]}}